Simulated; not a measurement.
{"formula": "Cs2CuHgF6", "space_group": "I4/mmm", "property": "magnetic ground state among collinear orders", "method": {"name": "r²SCAN", "program": "dft", "known_error": "On insulators without a U in our tests, it told rightly whether a magnet has a net moment or is an antiferromagnet in 124 of 135, missed measured ordered moments by 0.4 μB on average, and gave an order to 9 of 22 that really have none. Its competing phases and elements may have used any of our builds. Put on one zero, their energies agreed within 0.13 meV per atom in nine of ten, but about one magnetic run in fifty ended in another state."}, "notes": ["The moments are spins alone, and a site's is that within a sphere whose radius is about 0.4 of its atom's shortest bond.", "A label such as F2 counts that element's sites, in the structure's order.", "The values with spin–orbit coupling rest on a further run, with no atom moved and the spins started along c. All the others leave it out."], "caution": "Some of these results are doubtful; see the notes after them.", "values": {"magnetic_order": "ferromagnetic", "kind_of_order_is_decided_in_this_method": false, "net_moment_μB_per_formula_unit": 1.0, "magnetisation_T": 0.066, "site_moments_μB": {"Cu": 0.74, "F2": 0.06}, "with_spin_orbit": {"sizes_of_spin_moments_μB": {"Cu": 0.74}, "net_spin_moment_μB_per_formula_unit": 1.0}, "without_it_on_the_same_k_points": {"sizes_of_spin_moments_μB": {"Cu": 0.74}, "net_spin_moment_μB_per_formula_unit": 1.0}, "list_of_orders_from_another_structure_or_filling": [{"order": "parallel spins", "energy_meV_per_magnetic_atom": 0}, {"order": "spins opposed in all of the Cu–Cu pairs at 6.23 Å and half at 6.34 Å", "energy_meV_per_magnetic_atom": 0.2}, {"order": "spins opposed in none of the Cu–Cu pairs at 6.23 Å and all at 6.34 Å", "energy_meV_per_magnetic_atom": 2.6}]}, "structure": {"cell": {"a": 6.235, "c": 9.099}, "sites": [["Cs", "4d", 0, 0.5, 0.25], ["Cu", "2a", 0, 0, 0], ["Hg", "2b", 0, 0, 0.5], ["F", "4e", 0, 0, 0.2718], ["F", "8h", 0.2162, 0.2162, 0]], "relaxed_in": "r²SCAN", "starting_structure": "a calculated one from the Open Quantum Materials Database"}, "ground_state": {"method": "r²SCAN", "program": "dft", "energy_above_hull_meV_per_atom": 0}, "notes_on_the_results": {"notes": ["By their coarse meshes of k-points, the list's energies can be several meV off.", "The runs in the list of orders had another structure, spin state or filling of the orbitals than the ground state, so their energies don't measure the coupling of its spins.", "The crystal's relaxation began in space group Fm-3m with 10 atoms in the primitive cell, and didn't keep that symmetry.", "The magnetic order is undecided, since the lowest states are too close to rank with confidence. One of them has opposed spins and no net moment, and the values are for another.", "This is the lowest state found from 12 collinear starts. The list's distances and energies, per Cu, are from rougher runs with fewer k-points, on one structure close to the final one. With the two compared states relaxed and with the full k-points, the best other state lies 0.2 meV per Cu higher. In the rougher runs, an opposed order at +0.2 meV per Cu has a gap in r²SCAN that is 0.19 eV wider than parallel spins'.", "The starting structure's symmetry leaves electrons in a partly filled degenerate level, so strains that split it were tried too, and led to this state.", "Parallel spins gain 401 meV per Cu on leaving the crystal's symmetry, under which the electrons share a degenerate level's orbitals equally. That comes from filling some of those orbitals rather than others, together with the distortion, and mostly from the filling if the atoms hardly move.", "Without a U, the gap in r²SCAN of a compound with moments on an open d shell can be several times too narrow."]}}